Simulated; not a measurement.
{"formula": "Y2ScSbO7", "space_group": "Imma", "property": "spin–orbit splittings at the band edges", "method": {"name": "r²SCAN with spin–orbit coupling", "program": "dft", "known_error": "In our tests on 11 semiconductors with no atom heavier than tellurium, r²SCAN's split-off energies were typically 5% under the measured ones (in Carrier and Wei, arXiv:cond-mat/0403409), while its gaps are usually too narrow, and its spin splittings have had only one test against measurement (Sakano et al., arXiv:1205.3005)."}, "notes": ["The bands, and so the gap, were made self-consistent with spin–orbit coupling, with no atom moved.", "The crystal has an inversion, which with time reversal keeps every level twofold, so no band's spins are split.", "Coordinates of k are in the reciprocal axes of the conventional cell.", "The remaining notes are on the crystal's structure and ground state.", "The gap in r²SCAN is typically 20 to 30% too narrow, by our tests."], "structure": {"cell": {"a": 7.274, "b": 7.374, "c": 10.327}, "sites": [["Y", "4a", 0, 0, 0], ["Y", "4c", 0.25, 0.25, 0.25], ["Sc", "4d", 0.25, 0.25, 0.75], ["Sb", "4b", 0, 0, 0.5], ["O", "4e", 0, 0.25, 0.1293], ["O", "4e", 0, 0.25, 0.4281], ["O", "4e", 0, 0.25, 0.8495], ["O", "16j", 0.2006, 0.0291, 0.6255]], "relaxed_in": "r²SCAN", "starting_structure": "a guess, made by putting other elements into another crystal's structure, and relaxing or resizing it with learned potentials"}, "values": {"r²SCAN_gap_without_the_coupling_eV": 3.68, "r²SCAN_gap_with_the_coupling_eV": 3.68, "valence_top_at": "zone-boundary point k = (0, 0, 1)", "conduction_bottom_at": "Γ", "valence_spin_splitting_meV": 0, "valence_spin_splitting_coefficient_α_eV_Å": 0, "conduction_spin_splitting_meV": 0, "conduction_spin_splitting_coefficient_α_eV_Å": 0}, "ground_state": {"method": "r²SCAN", "program": "dft", "energy_above_hull_meV_per_atom": 0, "magnetic_order": "none"}, "notes_on_the_results": {"notes": ["Without the coupling, neither edge is a threefold level that lies clear of the other bands, so no split-off energy is given."]}, "run_times": {"this_property": ["r²SCAN+SOC single point with band energies (22 atoms, 45 k-points, with a search for the band edges over many further k-points): 28 s on 16 vCPUs (AMD EPYC)."]}}